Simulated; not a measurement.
{"property": "hyperfine couplings of a paramagnetic defect, as ESR and ENDOR would see them", "host": "wurtzite GaN", "formula": "GaN", "defect": "Al on a site of Ga next to Mn on a site of Ga", "symbol": "Al_Ga–Mn_Ga", "charge": -1, "spin_S": "5/2", "method": "Every coupling is calculated by DFT, and not measured, in the plane-wave PAW program VASP 6.6.1 (a patched build), with the tensors as in Szász, Hornos, Marsman and Gali (Phys. Rev. B 88, 075202). Each is under its method's name: the screened hybrid HSE06; DD-PBE0, an unscreened hybrid with a share of 1/ε∞ = 0.184 of exact exchange (with ε∞ from r²SCAN in our DFT code); the meta-GGA r²SCAN; or the GGA PBEsol. With less exact exchange a trapped carrier tends to spread further. The cell has 156 sites, on r²SCAN's lattice from our DFT code, with the Γ point alone, a cutoff of 405 eV and the PAW files Al_GW, Ga_d_GW, Mn_pv and N. The starting structure and the spin came from an earlier search over sites, shapes and spins, in r²SCAN and HSE06 in our DFT code. HSE06 relaxed it at that spin, aiming at forces under 0.05 eV/Å. Each method was then made self-consistent at that one structure and spin, from HSE06's orbitals. To show the one k-point's error, which is probably smaller in the hybrids, PBEsol was also run on a 2×2×2 Monkhorst–Pack mesh. The contact term includes VASP's perturbative term for the core's polarisation at Mn and N, which VASP finds with a GGA's potential in every method. It leaves out the frozen core's polarisation at Al and Ga. No zero-field splitting is given, since this method can't give one for spins on heavier atoms or on separate anions. The calculation is scalar-relativistic, with no spin–orbit coupling, and so has no g shift and no orbital term. It has no vibrations either. Nuclear spins, moments and abundances are from EasySpin's table, after Stone (IAEA INDC(NDS)-0658 and 0650).", "lab_check": "For transition-metal guests' own nuclei, the method missed its check against 28 measured couplings: HSE06's median error in a coupling's size was 39%, with 8 within 30%. DD-PBE0's was 39%, r²SCAN's 51% and PBEsol's 48%. Even the 16 d³ and d⁵ ions of V to Fe, which have little orbital moment, were all too small in size in HSE06, by 30 to 57%. The 5 d⁷ and d⁸ ions of Co, Ni and Cu, whose orbital term is left out, were all too large, by 15 to 216%. For nuclei other than transition-metal guests' own, the method passed its check against 73 measured couplings of 45 centres: HSE06's median error in a coupling's size was 7%, with 65 within 30%. DD-PBE0's was 7%, r²SCAN's 10% and PBEsol's 19%. HSE06's median error in 16 measured quadrupole couplings' sizes was 8%, and 58 of 71 centres had the point group of their source's model. Signs weren't checked, and many of the measured values were read from abstracts or from others' tables. Another 8 measured centres have no finished calculation.", "known_error": "In tests in HSE06 on a few centres, the largest coupling of the atom with the most spin changed by up to 7% in a cell twice as large (5 centres, in SiC, AlN, Si₃N₄ and HfO₂), by up to 3% with a higher cutoff and finer grids (9 centres), and by under 1% when relaxed further (10). In the first two of those tests, weaker couplings changed by up to 11% and 6%. All of those were at the Γ point. For five more centres in smaller cells of InGaZnO₄, In₂O₃ and ZnO, three of them at a mean-value point, the higher cutoff and finer grids changed none by over 4%. In narrower gaps the spin reaches further, and the errors are larger: for Se⁺ in Si, in PBEsol, 512 sites on a mesh changed the nearest Si's coupling by about 20%, and a weaker one by over a factor of two. Each PAW file was tested on a few small radicals or free ions, against all-electron X2C in PySCF in the same functional, with the coupling's operator by our own code. Each isotope below has VASP's error in a for the worst test with s-like spin, and for the worst with pure p or d spin, whose a comes from polarisation alone, where there was such a test. Those errors are percentages of the all-electron HSE06 value, and a positive one lies on the side away from zero. With p or d spin, much of r²SCAN's and PBEsol's difference from HSE06 in a is this error in the core's treatment, so b and the atoms' spins compare the functionals more fairly. The field gradients weren't tested in that way. Quadrupole couplings of B, Zn, Ga, Ge and In may be somewhat off. Searching 61 defects again, with three times the random moves, found a lower state at 7 of their 183 stable charges (4%).", "definitions": "Couplings are for H = S·A·I, with the state's whole spin S, and include the sign of the isotope's magnetic moment. The isotropic part a is the contact term. The axial part b is half of the dipolar principal value of largest size, so an axial tensor has a + 2b along its axis and a − b across it. At g = 2, 28.0 MHz splits a line by 1 mT. Vzz is the electric field gradient's principal value of largest size, and η is |Vxx − Vyy|/|Vzz|. In the methods other than HSE06, b and Vzz are from the principal values whose axes lie nearest to HSE06's. An atom's spin is the net spin, in electrons, of all the space that is nearer to it than to any other atom, so a vacancy's is shared among its neighbours. The parts by angular momentum are those within its PAW sphere, which misses much of a diffuse orbital and can take in some of a neighbour's. Places are in Å from the defect's middle. They and the axes are in the Cartesian frame of the primitive cell below. A small v is a vacancy.", "notes": ["Spin lies in the d shell of Mn. Except in high-spin d⁵ and octahedral d³, the missing orbital term can change its couplings by up to a factor of three, or even their sign.", "The quadrupole coupling of Al may be somewhat too small, through its PAW file."], "structure_in_HSE06": {"in_words": "One Al lies on a 4-fold site of Ga, with 4 N at 1.85 to 1.91 Å. One Mn lies on a 4-fold site of Ga, with 4 N at 2.07 to 2.08 Å. Those two atoms are 3.18 Å apart.", "atoms_as_element_x_y_z_spin": ["Al 0.79 1.38 -0.01 0.01", "Mn -0.79 -1.38 0.01 4.57", "N -0.75 0.60 -0.66 0.06", "N 0.82 3.18 -0.61 0.00", "N 2.35 0.47 -0.62 0.00", "N 0.80 1.37 1.91 0.00", "N 0.90 -2.37 -0.67 0.06", "N -2.49 -2.36 -0.67 0.06", "N -0.80 -1.39 2.08 0.06"]}, "spin_on_all_atoms_by_element": {"HSE06": {"Al": 0.01, "Ga": 0.1, "Mn": 4.57, "N": 0.32}, "DD-PBE0": {"Al": 0.01, "Ga": 0.11, "Mn": 4.53, "N": 0.35}, "r²SCAN": {"Al": 0.01, "Ga": 0.12, "Mn": 4.48, "N": 0.39}, "PBEsol": {"Al": 0.02, "Ga": 0.16, "Mn": 4.34, "N": 0.48}, "PBEsol on the mesh": {"Al": 0.02, "Ga": 0.17, "Mn": 4.34, "N": 0.47}}, "isotopes": {"⁵⁵Mn": {"I": "5/2", "γ/2π_MHz/T": 10.529, "Q_barn": 0.33, "natural_abundance_percent": 100.0, "tests_on_radicals": {"with pure d spin": {"all_electron_a_in_HSE06_MHz": -291, "VASP's_error_percent": {"HSE06": -9, "r²SCAN": 13, "PBEsol": 0}}}}, "²⁷Al": {"I": "5/2", "γ/2π_MHz/T": 11.103, "Q_barn": 0.1466, "natural_abundance_percent": 100.0, "tests_on_radicals": {"with s-like spin": {"all_electron_a_in_HSE06_MHz": 640, "VASP's_error_percent": {"HSE06": -1, "r²SCAN": -5, "PBEsol": 0}}, "with pure p spin": {"all_electron_a_in_HSE06_MHz": -118, "VASP's_error_percent": {"HSE06": 4, "r²SCAN": 11, "PBEsol": -4}}, "VASP's_error_in_b_in_HSE06_percent": 0}}, "⁶⁹Ga": {"I": "3/2", "γ/2π_MHz/T": 10.248, "Q_barn": 0.171, "natural_abundance_percent": 60.108, "tests_on_radicals": {"with s-like spin": {"all_electron_a_in_HSE06_MHz": 1783, "VASP's_error_percent": {"HSE06": -1, "r²SCAN": -3, "PBEsol": 0}}, "with pure p spin": {"all_electron_a_in_HSE06_MHz": -310, "VASP's_error_percent": {"HSE06": 22, "r²SCAN": 31, "PBEsol": 5}}, "VASP's_error_in_b_in_HSE06_percent": -2}}, "¹⁴N": {"I": "1", "γ/2π_MHz/T": 3.078, "Q_barn": 0.02044, "natural_abundance_percent": 99.632, "tests_on_radicals": {"with s-like spin": {"all_electron_a_in_HSE06_MHz": 127, "VASP's_error_percent": {"HSE06": 2, "r²SCAN": 13, "PBEsol": 5}}, "with pure p spin": {"all_electron_a_in_HSE06_MHz": 26.2, "VASP's_error_percent": {"HSE06": 6, "r²SCAN": 67, "PBEsol": 22}}, "VASP's_error_in_b_in_HSE06_percent": 3}}}, "about_the_shells": "No symmetry was imposed on the runs. The approximate point group has those of the crystal's operations that keep the nearby atoms within 0.07 Å (0.2 Å in a flexible network, if its bonds match), and the main spins and their couplings within 15%, in HSE06 or on a mesh if one was run. Spins and tensors are averaged over it, since the supercell and its k-point often have less symmetry than the defect. Where they split like nuclei by more than that, the group found is too low. A shell is the nuclei of one element that lie about as far from the defect's middle and whose principal values match within about 5% of the largest, by symmetry or by chance. Its values are their mean, and its place, neighbours and axis are those of one of them. Only the defect's own atoms, those with the most spin and the most strongly coupled are given, and none that lies nearly as close to the defect's image in the next cell. The values are for one frozen structure, whose spin can be gathered on fewer atoms than ESR finds. A real centre that hops or tunnels between like distortions shows their average, and one on another of the host's sites may differ.", "approximate_point_group": "C1", "shells": [{"nucleus": "⁵⁵Mn", "count": 1, "role": "the defect's own and the one with the most spin in HSE06", "place_Å": "-0.79 -1.38 0.01", "neighbours": "4 N at 2.07 to 2.08 Å", "spin_on_each_atom": {"HSE06": 4.567, "DD-PBE0": 4.525, "r²SCAN": 4.478, "PBEsol": 4.345, "PBEsol on the mesh": 4.343}, "spin_in_its_sphere_in_HSE06": {"s": 0.028, "p": 0.071, "d": 4.303}, "isotropic_a_MHz": {"HSE06": -108, "DD-PBE0": -104, "r²SCAN": -74.8, "PBEsol": -86.1, "PBEsol on the mesh": -85.9}, "core's_part_of_a_in_HSE06_MHz": -224, "axial_b_MHz": {"HSE06": 0.24, "DD-PBE0": 0.28, "r²SCAN": 0.3, "PBEsol": 0.42, "PBEsol on the mesh": 0.39}, "principal_values_in_HSE06_MHz": [-109, -108, -108], "quadrupole_coupling_eQVzz/h_MHz": {"HSE06": 2.36, "DD-PBE0": 2.29, "r²SCAN": 2.36, "PBEsol": 2.0, "PBEsol on the mesh": 2.1}, "η_in_HSE06": 0.75}, {"nucleus": "²⁷Al", "count": 1, "role": "the defect's own", "place_Å": "0.79 1.38 -0.01", "from_the_nearest_atom_with_the_most_spin_Å": 3.18, "neighbours": "4 N at 1.85 to 1.91 Å", "spin_on_each_atom": {"HSE06": 0.01, "DD-PBE0": 0.011, "r²SCAN": 0.012, "PBEsol": 0.016, "PBEsol on the mesh": 0.016}, "spin_in_its_sphere_in_HSE06": {"s": 0.001, "p": 0.002, "d": 0.002}, "isotropic_a_MHz": {"HSE06": 2.43, "DD-PBE0": 2.61, "r²SCAN": 2.83, "PBEsol": 3.26, "PBEsol on the mesh": 3.42}, "axial_b_MHz": {"HSE06": 0.57, "DD-PBE0": 0.56, "r²SCAN": 0.55, "PBEsol": 0.54, "PBEsol on the mesh": 0.54}, "principal_values_in_HSE06_MHz": [3.57, 2.01, 1.72], "axis_of_b_in_HSE06": "0.56 0.82 0.06", "quadrupole_coupling_eQVzz/h_MHz": {"HSE06": -3.97, "DD-PBE0": -3.93, "r²SCAN": -3.77, "PBEsol": -3.7, "PBEsol on the mesh": -3.7}, "η_in_HSE06": 0.31}, {"nucleus": "⁶⁹Ga", "count": 1, "place_Å": "-2.40 -2.32 -2.58", "from_the_nearest_atom_with_the_most_spin_Å": 3.19, "neighbours": "4 N at 1.91 to 1.96 Å", "spin_on_each_atom": {"HSE06": 0.007, "DD-PBE0": 0.007, "r²SCAN": 0.008, "PBEsol": 0.01, "PBEsol on the mesh": 0.01}, "spin_in_its_sphere_in_HSE06": {"s": 0.002, "p": 0.002, "d": 0.002}, "isotropic_a_MHz": {"HSE06": 8.63, "DD-PBE0": 9.3, "r²SCAN": 10.6, "PBEsol": 11.9, "PBEsol on the mesh": 11.7}, "axial_b_MHz": {"HSE06": 0.6, "DD-PBE0": 0.61, "r²SCAN": 0.59, "PBEsol": 0.63, "PBEsol on the mesh": 0.63}, "principal_values_in_HSE06_MHz": [9.84, 8.38, 7.66], "axis_of_b_in_HSE06": "0.23 0.13 0.96", "quadrupole_coupling_eQVzz/h_MHz": {"HSE06": -10.4, "DD-PBE0": -10.2, "r²SCAN": -9.79, "PBEsol": -9.58, "PBEsol on the mesh": -9.46}, "η_in_HSE06": 0.04}, {"nucleus": "⁶⁹Ga", "count": 2, "place_Å": "0.81 -4.15 0.00", "from_the_nearest_atom_with_the_most_spin_Å": 3.2, "neighbours": "4 N at 1.90 to 1.96 Å", "spin_on_each_atom": {"HSE06": 0.01, "DD-PBE0": 0.011, "r²SCAN": 0.011, "PBEsol": 0.015, "PBEsol on the mesh": 0.015}, "spin_in_its_sphere_in_HSE06": {"s": 0.002, "p": 0.003, "d": 0.003}, "isotropic_a_MHz": {"HSE06": 8.56, "DD-PBE0": 9.27, "r²SCAN": 10.5, "PBEsol": 12.2, "PBEsol on the mesh": 12.6}, "axial_b_MHz": {"HSE06": 0.56, "DD-PBE0": 0.56, "r²SCAN": 0.54, "PBEsol": 0.58, "PBEsol on the mesh": 0.57}, "principal_values_in_HSE06_MHz": [9.68, 8.41, 7.59], "axis_of_b_in_HSE06": "-0.25 0.95 -0.19", "quadrupole_coupling_eQVzz/h_MHz": {"HSE06": -13.0, "DD-PBE0": -12.7, "r²SCAN": -12.3, "PBEsol": -11.8, "PBEsol on the mesh": -11.8}, "η_in_HSE06": 0.25}, {"nucleus": "⁶⁹Ga", "count": 1, "place_Å": "2.39 -1.39 0.00", "from_the_nearest_atom_with_the_most_spin_Å": 3.18, "neighbours": "4 N at 1.90 to 1.96 Å", "spin_on_each_atom": {"HSE06": 0.01, "DD-PBE0": 0.011, "r²SCAN": 0.011, "PBEsol": 0.015, "PBEsol on the mesh": 0.015}, "spin_in_its_sphere_in_HSE06": {"s": 0.002, "p": 0.002, "d": 0.003}, "isotropic_a_MHz": {"HSE06": 8.62, "DD-PBE0": 9.33, "r²SCAN": 10.4, "PBEsol": 12.0, "PBEsol on the mesh": 12.7}, "axial_b_MHz": {"HSE06": 0.55, "DD-PBE0": 0.55, "r²SCAN": 0.53, "PBEsol": 0.57, "PBEsol on the mesh": 0.56}, "principal_values_in_HSE06_MHz": [9.72, 8.48, 7.65], "axis_of_b_in_HSE06": "0.96 0.23 0.18", "quadrupole_coupling_eQVzz/h_MHz": {"HSE06": -13.3, "DD-PBE0": -13.1, "r²SCAN": -12.6, "PBEsol": -12.1, "PBEsol on the mesh": -12.1}, "η_in_HSE06": 0.3}, {"nucleus": "⁶⁹Ga", "count": 1, "place_Å": "0.81 -2.32 -2.58", "from_the_nearest_atom_with_the_most_spin_Å": 3.18, "neighbours": "4 N at 1.91 to 1.96 Å", "spin_on_each_atom": {"HSE06": 0.007, "DD-PBE0": 0.007, "r²SCAN": 0.008, "PBEsol": 0.01, "PBEsol on the mesh": 0.01}, "spin_in_its_sphere_in_HSE06": {"s": 0.002, "p": 0.002, "d": 0.002}, "isotropic_a_MHz": {"HSE06": 8.2, "DD-PBE0": 8.83, "r²SCAN": 9.97, "PBEsol": 11.2, "PBEsol on the mesh": 11.7}, "axial_b_MHz": {"HSE06": 0.62, "DD-PBE0": 0.62, "r²SCAN": 0.6, "PBEsol": 0.65, "PBEsol on the mesh": 0.64}, "principal_values_in_HSE06_MHz": [9.43, 7.95, 7.22], "axis_of_b_in_HSE06": "-0.23 0.13 0.96", "quadrupole_coupling_eQVzz/h_MHz": {"HSE06": -10.6, "DD-PBE0": -10.5, "r²SCAN": -10.1, "PBEsol": -9.83, "PBEsol on the mesh": -9.72}, "η_in_HSE06": 0.02}, {"nucleus": "⁶⁹Ga", "count": 1, "place_Å": "-2.40 -4.14 0.00", "from_the_nearest_atom_with_the_most_spin_Å": 3.2, "neighbours": "4 N at 1.90 to 1.96 Å", "spin_on_each_atom": {"HSE06": 0.009, "DD-PBE0": 0.01, "r²SCAN": 0.011, "PBEsol": 0.014, "PBEsol on the mesh": 0.015}, "spin_in_its_sphere_in_HSE06": {"s": 0.002, "p": 0.003, "d": 0.003}, "isotropic_a_MHz": {"HSE06": 8.29, "DD-PBE0": 8.96, "r²SCAN": 10.1, "PBEsol": 11.6, "PBEsol on the mesh": 12.8}, "axial_b_MHz": {"HSE06": 0.56, "DD-PBE0": 0.56, "r²SCAN": 0.54, "PBEsol": 0.57, "PBEsol on the mesh": 0.57}, "principal_values_in_HSE06_MHz": [9.4, 8.15, 7.31], "axis_of_b_in_HSE06": "0.24 0.95 -0.19", "quadrupole_coupling_eQVzz/h_MHz": {"HSE06": -12.9, "DD-PBE0": -12.7, "r²SCAN": -12.3, "PBEsol": -11.8, "PBEsol on the mesh": -11.8}, "η_in_HSE06": 0.23}, {"nucleus": "¹⁴N", "count": 1, "place_Å": "-0.80 -1.39 2.08", "from_the_nearest_atom_with_the_most_spin_Å": 2.08, "neighbours": "3 Ga at 1.90 to 1.91 Å and 1 Mn at 2.08 Å", "spin_on_each_atom": {"HSE06": 0.064, "DD-PBE0": 0.069, "r²SCAN": 0.076, "PBEsol": 0.091, "PBEsol on the mesh": 0.09}, "spin_in_its_sphere_in_HSE06": {"s": 0.002, "p": 0.015}, "isotropic_a_MHz": {"HSE06": 1.26, "DD-PBE0": 1.32, "r²SCAN": 2.3, "PBEsol": 1.3, "PBEsol on the mesh": 1.38}, "core's_part_of_a_in_HSE06_MHz": -0.26, "axial_b_MHz": {"HSE06": 0.32, "DD-PBE0": 0.33, "r²SCAN": 0.35, "PBEsol": 0.38, "PBEsol on the mesh": 0.37}, "principal_values_in_HSE06_MHz": [1.89, 0.95, 0.93], "axis_of_b_in_HSE06": "-0.01 0.00 1.00", "quadrupole_coupling_eQVzz/h_MHz": {"HSE06": -1.53, "DD-PBE0": -1.51, "r²SCAN": -1.49, "PBEsol": -1.35, "PBEsol on the mesh": -1.36}, "η_in_HSE06": 0.02}], "agreement_between_methods": {"about": "Each is against HSE06. The overlap is 1 − Σ|s − s′|/Σ(|s| + |s′|) over all atoms, and is 1 where their spins are the same. The counts and the mean are over the shells above that have a principal value of 5 MHz or more in HSE06, and the mean is of the changes' sizes, in the principal value whose axis lies nearest to that of HSE06's largest.", "DD-PBE0": {"overlap_of_the_atoms'_spins": 0.99, "shells_with_the_same_sign_of_a": "6 of 6", "same_strongest_shell": true, "mean_change_in_the_largest_principal_value_percent": 7}, "r²SCAN": {"overlap_of_the_atoms'_spins": 0.98, "shells_with_the_same_sign_of_a": "6 of 6", "same_strongest_shell": true, "mean_change_in_the_largest_principal_value_percent": 21}, "PBEsol": {"overlap_of_the_atoms'_spins": 0.96, "shells_with_the_same_sign_of_a": "6 of 6", "same_strongest_shell": true, "mean_change_in_the_largest_principal_value_percent": 33}}, "host_crystal": {"space_group": "P6_3mc", "primitive_cell_Å": ["3.1839 0.0000 0.0000", "-1.5920 2.7574 0.0000", "0.0000 0.0000 5.1846"], "supercell_matrix": [[3, -1, 1], [-2, -3, 2], [1, -2, -2]], "nearest_image_Å": 12.6}, "run_times": ["a rough start in PBEsol or PBEsol+U, an HSE06 relaxation, and the couplings in HSE06 and then in the three other methods, and in PBEsol on a mesh, in VASP (156 atoms): 6,789 s on 32 vCPUs (AMD EPYC)."]}